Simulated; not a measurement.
{"formula": "SnV3O9", "space_group": "Cc", "property": "effective masses", "method": {"name": "r²SCAN+U without spin–orbit coupling or phonons, as the bare bands' conductivity masses, averaged over each edge's carriers at 300 K", "program": "The DFT code and BoltzTraP2 26.3.1"}, "notes": ["A carrier's mass is the harmonic mean over directions.", "The distance to the next band is the least at one k-point, among the states within 0.1 eV of the edge.", "A density-of-states mass is that of one band with both spins which would hold as many carriers.", "The moments are held in their order, which a real crystal may have lost at 300 K. Another order, even of nearly the same energy, can halve or double a heavy mass.", "These masses can depend strongly on the U, and with the same U two codes differed by a quarter in one of our tests. Real carriers in such a crystal may hop as small polarons, which are left out.", "Coordinates of k are in the reciprocal axes of the conventional cell.", "The remaining notes are on the crystal's structure and ground state.", "r²SCAN+U can choose the wrong magnetic order, or give one to a crystal that really has none.", "A U can give moments to a compound with one d electron that really has none, as it does the metal SrVO₃, and VO₂, whose ions really pair."], "caution": "Some of these results are doubtful; see the notes after them.", "values": {"electron_mass_mₑ": 1.6, "electron_masses_by_direction_mₑ": {"along b": 1.2, "at 11° from the normal to the ab plane": 1.3, "at 11° from a": 3.5}, "electron_density_of_states_mass_mₑ": 1.1, "effective_density_of_conduction_states_at_300_K_per_cm3": 2.7e+19, "conduction_bottom_at": "zone-boundary point k = (1, 0, 0)", "distance_to_the_next_conduction_band_of_its_spin_eV": 0.22, "distance_to_the_conduction_bottom_of_the_other_spin_eV": 0.3, "hole_mass_mₑ": 4.5, "hole_masses_by_direction_mₑ": {"at 5° from c": 3.0, "along b": 3.6, "at 5° from the normal to the bc plane": 17}, "hole_density_of_states_mass_mₑ": 4.7, "effective_density_of_valence_states_at_300_K_per_cm3": 2.5e+20, "valence_top_at": "zone-boundary point k = (0.5, 0.5, 0)", "distance_to_the_next_valence_band_of_its_spin_eV": 0.05, "distance_to_the_valence_top_of_the_other_spin_eV": 2.4}, "structure": {"cell": {"a": 14.309, "b": 7.105, "c": 10.277, "beta": 126.4}, "sites": [["Sn", "4a", 0, 0.2454, 0], ["V", "4a", 0.127, 0.4051, 0.8166], ["V", "4a", 0.2528, 0.0352, 0.7539], ["V", "4a", 0.3676, 0.3997, 0.6778], ["O", "4a", 0.0189, 0.3616, 0.8359], ["O", "4a", 0.0951, 0.4582, 0.1597], ["O", "4a", 0.1479, 0.0941, 0.0941], ["O", "4a", 0.1921, 0.1821, 0.8156], ["O", "4a", 0.25, 0.4954, 0.504], ["O", "4a", 0.3235, 0.1726, 0.6962], ["O", "4a", 0.35, 0.1086, 0.4078], ["O", "4a", 0.4051, 0.4693, 0.3385], ["O", "4a", 0.4786, 0.3739, 0.6631]], "relaxed_in": "r²SCAN+U (U = 1 eV on V)", "starting_structure": "a calculated one from the Alexandria database"}, "ground_state": {"method": "r²SCAN+U", "program": "dft", "energy_above_hull_meV_per_atom": 38, "magnetic_order": "ferromagnetic", "kind_of_order_is_decided_in_this_method": false}, "notes_on_the_results": {"notes": ["The gap of these bands, 0.74 eV, is well under HSE06's, 1.79, but HSE06 can overstate the gaps of such compounds, so either may be the nearer.", "The remaining notes are on the crystal's structure and ground state.", "The magnetic order is undecided, since the lowest states are too close to rank with confidence."], "on_the_method": {"known_error": "We have no test on magnets or on bands as narrow as its holes', whose masses depend strongly on the functional and the U, and whose real carriers often hop as small polarons."}}, "run_times": {"this_property": ["r²SCAN+U single point with band energies, 6 runs (26 atoms, 108 k-points, spin-polarised): from 33 s (bands at 1 k-point) to 3.2 min (bands at 320 k-points) on 16 vCPUs (AMD EPYC), summing to 12 min.", "BoltzTraP2, band interpolation and Boltzmann transport (26 atoms, 8 bands, 419 irreducible k-points): 6 s on 4 vCPUs (AMD EPYC).", "Together these used 3.2 vCPU-hours."]}}